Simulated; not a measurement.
{"formula": "Tl2C2O4", "space_group": "P2_1/c", "property": "Seebeck coefficient against doping and temperature", "of": {"carriers": "holes"}, "method": {"name": "Boltzmann equation at a constant relaxation time, on HSE06's bands with spin–orbit coupling, as our own script fitted them to its levels and r²SCAN's", "program": "The DFT code and BoltzTraP2 26.3.1", "known_error": "In our only tests with gaps over 1 eV in r²SCAN, on three oxides and TiCoSb, whose gaps reach 2.2 eV, it fell short of all 14 measured coefficients, typically by a third."}, "notes": ["BoltzTraP2 interpolated the bands from 381 k-points that symmetry leaves distinct, and misses further points near the edges by about 2 meV.", "Each mass is that of one parabolic band with as many holes and the same conductivity or Seebeck coefficient.", "The values without an axis are for grains of all orientations side by side. In so low a symmetry the axes are the conductivity's principal ones, which are found anew at each doping and temperature.", "While one sign of carrier conducts, the coefficient depends on how the relaxation time changes with energy, and not on its length. The second set of values has scattering in proportion to the density of states, which in doped crystals missed measurements by more, nearly always falling short, and sometimes had the wrong sign.", "The highest power factor is sought among the dopings of 10¹⁷ to 10²¹ per cm³ that give the coefficient the carriers' own sign, and leave the Fermi level within 0.5 eV of the gap.", "Doping only moves the Fermi level in the static crystal's bands, which is crude at 10²¹ per cm³. Phonon drag and polarons are left out, and whether the crystal can be so doped or so heated isn't calculated.", "The remaining notes are on the crystal's structure and ground state.", "The gap in r²SCAN is typically 20 to 30% too narrow, by our tests."], "values": {"net_doping_per_cm3": [1e+18, 1e+19, 1e+20, 1e+21], "seebeck_coefficient_microvolt_per_K": {"300 K": [600, 403, 222, 95], "600 K": [720, 522, 327, 150], "900 K": [769, 570, 373, 182]}, "seebeck_coefficient_with_scattering_by_density_of_states_microvolt_per_K": {"300 K": [510, 313, 126, 28], "600 K": [624, 426, 234, 82], "900 K": [698, 500, 305, 134]}, "seebeck_coefficient_by_axis_microvolt_per_K": {"best conducting": {"300 K": [582, 385, 201, 74], "600 K": [694, 496, 301, 128], "900 K": [746, 548, 351, 162]}, "second": {"300 K": [593, 397, 216, 135], "600 K": [711, 513, 388, 188], "900 K": [812, 613, 415, 214]}, "third": {"300 K": [712, 514, 318, 92], "600 K": [785, 586, 318, 139], "900 K": [756, 558, 360, 167]}}, "conductivity_over_relaxation_time_1e18_per_ohm_m_s": {"300 K": [0.024, 0.24, 2.2, 17], "600 K": [0.017, 0.17, 1.7, 14], "900 K": [0.013, 0.13, 1.3, 12]}, "conductivity_over_relaxation_time_by_axis_1e18_per_ohm_m_s": {"best conducting": {"300 K": [0.045, 0.44, 4.1, 24], "600 K": [0.027, 0.26, 2.5, 19], "900 K": [0.018, 0.18, 1.8, 15]}, "second": {"300 K": [0.018, 0.18, 1.7, 14], "600 K": [0.012, 0.12, 1.2, 13], "900 K": [0.012, 0.12, 1.2, 12]}, "third": {"300 K": [0.0082, 0.083, 0.97, 12], "600 K": [0.012, 0.12, 1.2, 9.7], "900 K": [0.0092, 0.092, 0.9, 7.7]}}, "fermi_level_below_the_valence_band_top_eV": {"300 K": [-0.11, -0.05, 0.02, 0.12], "600 K": [-0.3, -0.18, -0.06, 0.09], "900 K": [-0.51, -0.34, -0.15, 0.04]}, "conductivity_mass_in_electron_masses": {"300 K": [1.2, 1.2, 1.3, 1.7], "600 K": [1.7, 1.7, 1.7, 2.0], "900 K": [2.1, 2.1, 2.2, 2.4]}, "seebeck_mass_in_electron_masses": {"300 K": [2.3, 2.3, 2.5, 3.4], "600 K": [2.9, 2.9, 2.9, 3.0], "900 K": [2.8, 2.8, 2.8, 2.7]}, "highest_power_factor_over_relaxation_time_1e10_W_per_m_K2_s": {"300 K": 16, "600 K": 32, "900 K": 38}, "doping_at_that_power_factor_per_cm3": {"300 K": 7e+20, "600 K": 8e+20, "900 K": 1e+21}, "seebeck_coefficient_at_that_power_factor_microvolt_per_K": {"300 K": 115, "600 K": 166, "900 K": 185}, "gap_of_these_bands_eV": 3.95}, "structure": {"cell": {"a": 6.712, "b": 5.791, "c": 6.705, "beta": 98.4}, "sites": [["Tl", "4e", 0.1882, 0.0584, 0.3194], ["C", "4e", 0.4305, 0.597, 0.4472], ["O", "4e", 0.2447, 0.5805, 0.4516], ["O", "4e", 0.4857, 0.2411, 0.6348]], "relaxed_in": "r²SCAN", "starting_structure": "a measured one from the Crystallography Open Database"}, "ground_state": {"method": "r²SCAN", "program": "dft", "energy_above_hull_meV_per_atom": 43, "magnetic_order": "none"}, "notes_on_the_results": {"notes": ["The bands are r²SCAN's, corrected by a fit to HSE06's own levels at 52 k-points. Near the edges the fit misses a point that is left out of it by about 8 meV, on average.", "The bands have a gap of 3.95 eV, against a gap of 3.11 eV in r²SCAN with spin–orbit coupling.", "Within 0.3 eV of their top, the valence bands have maxima at the zone-boundary point k = (0.5, 0, 0) (one valley) and at a point near k = (0, 0.26, 0) (2 valleys, 0.06 eV lower). Here k is in the reciprocal axes of the conventional cell. Valleys with a barrier of under 15 meV between them count as one."]}, "run_times": {"this_property": ["r²SCAN+SOC single point with band energies, 8 runs (16 atoms, 36 k-points): from 20 s (bands at 39 k-points) to 65 s (bands at 86 k-points) on 16 vCPUs (Intel Xeon), summing to 4.3 min.", "Gaussian-process model of a hybrid's correction to the bands, 4 runs: 1 to 2 s each on 4 vCPUs (AMD EPYC), summing to 7 s.", "HSE06+SOC single point with band energies, 3 runs (16 atoms, 3×3×3 k-mesh, light settings): from 61 s to 1.9 min (both of those: bands at 12 k-points) on 16 vCPUs, summing to 4.4 min.", "BoltzTraP2, band interpolation and Boltzmann transport (16 atoms, 11 bands, 381 irreducible k-points): 5 s on 4 vCPUs (AMD EPYC).", "BoltzTraP2, band interpolation and search for valleys (16 atoms, 11 bands, 381 irreducible k-points): 3 s on 4 vCPUs (AMD EPYC).", "Together these used 2.3 vCPU-hours."]}}